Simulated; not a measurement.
{"formula": "C11H10Cl2N4OZn", "space_group": "Fdd2", "property": "orbital make-up of the electronic states", "method": {"name": "r²SCAN+rVV10, with Löwdin's projections of the states", "program": "our DFT code", "known_error": "In our tests on 61 crystals, our DFT code and VASP agreed within 0.05 eV on a centre and 1 point on a share nine times in ten, but another choice of orbitals often changes a share by 10 to 60% of itself, and typically moves a centre by 0.1 eV, or by 0.3 for an early metal's d and 0.7 for a metal's p."}, "notes": ["Our DFT code projects the states on free atoms' orbitals, made orthogonal by Löwdin's method, and our own script averages over energy, so counts and shares are approximate.", "A shell's centre is the mean energy of the middle 80% of its filled states, over all its element's atoms, and its marks are the means around their 10% and 90% points. Its count includes its share of the bonds, so a formally empty shell has one too.", "In our tests against measurement (in arXiv:1505.05245 and arXiv:2007.11150), r²SCAN put the d states of Zn and Cd 1.6 to 3.2 eV too high.", "Energies are from the valence-band top, and states are counted down to −12 eV, or −17 for Zn 3d. A shell may have gaps between its marks, so its centre is a mean and needn't be a level. Weight in a distant band can pull a mark far out, and the centre too.", "The shares of the highest filled and the lowest empty state are means over any states that are degenerate with them. Those within 0.3 eV can differ, since a flatter band nearby can outweigh that state.", "The rest of the states lies in shells that aren't named, such as most elements' outer s, or in no orbital, as between the atoms. Most metals' empty p shells aren't projected on, so their neighbours' counts and shares take in part of that weight.", "The remaining notes are on the crystal's structure and ground state.", "The gap in r²SCAN+rVV10 is typically 20 to 30% too narrow, by our tests."], "caution": "Some of these results are doubtful; see the notes after them.", "values": {"filled_shells": {"Zn 3d": {"electrons_per_atom": 10.0, "centre_eV": -5.16, "lower_mark_eV": -5.8, "upper_mark_eV": -3.3}, "C 2p": {"electrons_per_atom": 2.7, "centre_eV": -5.11, "lower_mark_eV": -10.0, "upper_mark_eV": -1.2}, "O 2p": {"electrons_per_atom": 4.7, "centre_eV": -2.77, "lower_mark_eV": -6.4, "upper_mark_eV": -0.7}, "N 2p": {"electrons_per_atom": 3.8, "centre_eV": -5.17, "lower_mark_eV": -10.2, "upper_mark_eV": -0.7}, "H 1s": {"electrons_per_atom": 0.7, "centre_eV": -6.19, "lower_mark_eV": -10.1, "upper_mark_eV": -3.3}, "Cl 3p": {"electrons_per_atom": 5.7, "centre_eV": -1.62, "lower_mark_eV": -3.6, "upper_mark_eV": -1.1}}, "shares_within_0.3_eV_of_the_valence_band_top_percent": {"C 2p": 49, "N 2p": 47, "Cl 3p": 1, "O 2p": 1, "the rest": 2}, "shares_within_0.3_eV_of_the_conduction_band_bottom_percent": {"C 2p": 69, "N 2p": 24, "O 2p": 1, "the rest": 5}, "shares_of_the_highest_filled_state_percent": {"C 2p": 49, "N 2p": 46, "Cl 3p": 1, "the rest": 2}, "shares_of_the_lowest_empty_state_percent": {"C 2p": 69, "N 2p": 25, "the rest": 6}}, "structure": {"cell": {"a": 9.725, "b": 17.949, "c": 15.838}, "sites": [["Zn", "8a", 0, 0, 0.0029], ["C", "8a", 0, 0, 0.3195], ["C", "16b", 0.0165, 0.3806, 0.0334], ["C", "16b", 0.0312, 0.1881, 0.5616], ["C", "16b", 0.0355, 0.2781, 0.1293], ["C", "16b", 0.0656, 0.1284, 0.8937], ["C", "16b", 0.1254, 0.4142, 0.0753], ["O", "8a", 0, 0, 0.3967], ["N", "16b", 0.1073, 0.4727, 0.7723], ["N", "16b", 0.1097, 0.0611, 0.9192], ["H", "16b", 0.0186, 0.3475, 0.4294], ["H", "16b", 0.0046, 0.2236, 0.1518], ["H", "16b", 0.0311, 0.0919, 0.48], ["H", "16b", 0.0897, 0.4577, 0.7112], ["H", "16b", 0.0866, 0.2182, 0.8058], ["Cl", "16b", 0.1165, 0.172, 0.3247]], "relaxed_in": "r²SCAN+rVV10", "starting_structure": "a measured one from the Crystallography Open Database"}, "ground_state": {"method": "r²SCAN+rVV10", "program": "our DFT code", "energy_above_hull_meV_per_atom": 191, "magnetic_order": "none"}, "notes_on_the_results": {"notes": ["What a shell has below the lowest energy that is counted, as in the 2s bands of N, O and F, is left out, so its count can be short. That limit may run through a band here, so the marks and centres of C 2p, N 2p and H 1s may depend on it."]}, "run_times": {"this_property": ["Our DFT code, r²SCAN+rVV10 single point with density of states (58 atoms, 4×4×4 k-mesh, 8×8×8 k-mesh for the density of states): 5.2 min on 16 vCPUs (AMD EPYC)."]}}